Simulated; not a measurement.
{"formula": "BaSrTa2O7", "space_group": "Immm", "property": "Seebeck coefficient against doping and temperature", "of": {"carriers": "holes"}, "method": {"name": "Boltzmann equation at a constant relaxation time, on r²SCAN's bands with spin–orbit coupling", "program": "The DFT code and BoltzTraP2 26.3.1", "known_error": "In our only tests with gaps over 1 eV in r²SCAN, on three oxides and TiCoSb, whose gaps reach 2.2 eV, it fell short of all 14 measured coefficients, typically by a third. Our checks add no k-points between the lines that a note describes, so a value can occasionally be off by several times what they show, above all where many bands cross near an edge, as in a supercell."}, "notes": ["Each mass is that of one parabolic band with as many holes and the same conductivity or Seebeck coefficient.", "While one sign of carrier conducts, the coefficient depends on how the relaxation time changes with energy, and not on its length. The second set of values has scattering in proportion to the density of states, which in doped crystals missed measurements by more, nearly always falling short, and sometimes had the wrong sign.", "Doping only moves the Fermi level in the static crystal's bands, which is crude at 10²¹ per cm³. Phonon drag and polarons are left out, and whether the crystal can be so doped or so heated isn't calculated.", "The remaining notes are on the crystal's structure and ground state.", "The gap in r²SCAN is typically 20 to 30% too narrow, by our tests."], "caution": "Some of these results are doubtful; see the notes after them.", "values": {"net_doping_per_cm3": [1e+18, 1e+19, 1e+20, 1e+21], "seebeck_coefficient_microvolt_per_K": {"300 K": [661, 462, 263, 77], "600 K": [726, 527, 329, 141], "900 K": [770, 572, 374, 182]}, "seebeck_coefficient_with_scattering_by_density_of_states_microvolt_per_K": {"300 K": [657, 459, 259, 45], "600 K": [708, 510, 311, 120], "900 K": [746, 547, 349, 155]}, "seebeck_coefficient_by_axis_microvolt_per_K": {"a": {"300 K": [662, 464, 265, 77], "600 K": [725, 527, 329, 139], "900 K": [765, 567, 368, 175]}, "b": {"300 K": [616, 418, 218, 63], "600 K": [717, 519, 324, 179], "900 K": [873, 675, 482, 326]}, "c": {"300 K": [716, 517, 320, 144], "600 K": [781, 582, 384, 181], "900 K": [861, 663, 466, 278]}}, "conductivity_over_relaxation_time_1e18_per_ohm_m_s": {"300 K": [0.011, 0.11, 1.1, 9.3], "600 K": [0.0094, 0.094, 0.92, 8.1], "900 K": [0.0081, 0.081, 0.8, 7.4]}, "conductivity_over_relaxation_time_by_axis_1e18_per_ohm_m_s": {"a": {"300 K": [0.033, 0.33, 3.2, 27], "600 K": [0.027, 0.27, 2.7, 24], "900 K": [0.023, 0.23, 2.3, 21]}, "b": {"300 K": [0.0014, 0.014, 0.13, 0.69], "600 K": [0.00088, 0.0087, 0.084, 0.65], "900 K": [0.00093, 0.0093, 0.093, 0.95]}, "c": {"300 K": [0.00015, 0.0015, 0.016, 0.22], "600 K": [0.0002, 0.002, 0.021, 0.23], "900 K": [0.00024, 0.0024, 0.024, 0.26]}}, "fermi_level_below_the_valence_band_top_eV": {"300 K": [-0.15, -0.09, -0.03, 0.07], "600 K": [-0.34, -0.22, -0.1, 0.05], "900 K": [-0.55, -0.37, -0.19, 0.02]}, "conductivity_mass_in_electron_masses": {"300 K": [2.5, 2.5, 2.5, 3.0], "600 K": [3.0, 3.0, 3.0, 3.5], "900 K": [3.5, 3.5, 3.5, 3.8]}, "seebeck_mass_in_electron_masses": {"300 K": [3.7, 3.6, 3.5, 2.7], "600 K": [3.0, 3.0, 3.0, 2.8], "900 K": [2.8, 2.8, 2.8, 2.7]}, "highest_power_factor_over_relaxation_time_1e10_W_per_m_K2_s": {"300 K": 9.3, "600 K": 17, "900 K": 24}, "doping_at_that_power_factor_per_cm3": {"300 K": 3e+20, "600 K": 7e+20, "900 K": 1e+21}, "seebeck_coefficient_at_that_power_factor_microvolt_per_K": {"300 K": 181, "600 K": 173, "900 K": 182}, "gap_of_these_bands_eV": 2.73}, "structure": {"cell": {"a": 3.993, "b": 7.838, "c": 20.294}, "sites": [["Ba", "4i", 0, 0, 0.2378], ["Sr", "2a", 0, 0, 0], ["Sr", "2d", 0.5, 0, 0.5], ["Ta", "8l", 0, 0.2519, 0.3972], ["O", "4h", 0, 0.2129, 0.5], ["O", "4i", 0, 0, 0.3877], ["O", "4j", 0.5, 0, 0.0795], ["O", "8l", 0, 0.2464, 0.0924], ["O", "8l", 0, 0.2964, 0.3072]], "relaxed_in": "r²SCAN", "starting_structure": "a measured one from the Crystallography Open Database"}, "ground_state": {"method": "r²SCAN", "program": "dft", "energy_above_hull_meV_per_atom": 0, "magnetic_order": "none"}, "notes_on_the_results": {"notes": ["The bands have a gap of 2.73 eV, against a gap of 2.74 eV without spin–orbit coupling.", "Within 0.3 eV of their top, the valence bands have maxima at the zone-boundary point k = (0.5, 0, 0.5) (one valley), at the zone-boundary point k = (0.5, 0.5, 0.5) (one valley, 0.09 eV lower) and at the zone-boundary point k = (0.5, 0, 0.5) (one valley, 0.29 eV lower). Here k is in the reciprocal axes of the conventional cell. Valleys with a barrier of under 15 meV between them count as one. Where two bands cross, the interpolation can make the crossing look like a valley.", "The sums count the calculated bands' states within 1.2 eV of the band edges, with BoltzTraP2's limit on the Fermi function's argument (fd._FD_XMAX) set to 60. For the second set, our script finds the mean squared velocity at each energy in bins of 0.005 meV, on up to eight randomly shifted k-meshes.", "BoltzTraP2 interpolated the bands from 556 k-points that symmetry leaves distinct, and misses further points near the edges by about 1 meV. The crystal's lattice planes lie up to 10.1 Å apart, so each k-point near a band edge was put on a line of 16 across the zone, at right angles to those planes. As a check, the sums were repeated with lines of half as many, and with a Fourier series that is smoother from one line to the next, each time with other random shifts. That changes the given tables of Seebeck coefficients and conductivities by 2% or less, with a coefficient's size taken as at least 86 μV/K and at most 500.", "The values without an axis are for grains of all orientations side by side. It can conduct under 5% as well along b and along c as it does at best, so the coefficient there is of little use.", "The highest power factor is sought among the dopings of 10¹⁷ to 10²¹ per cm³ that give the coefficient the carriers' own sign, and leave the Fermi level within 0.5 eV of the gap. At 900 K it is still rising at one of those limits."]}, "run_times": {"this_property": ["r²SCAN+SOC single point with band energies, 5 runs (22 atoms, 36 k-points): from 40 s (bands at 32 k-points) to 2.0 min (bands at 193 k-points) on 16 vCPUs, summing to 6.5 min.", "BoltzTraP2, band interpolation and Boltzmann transport, 3 runs (22 atoms, 16 bands): from 25 s (304 irreducible k-points) to 28 s (556 irreducible k-points) on 4 vCPUs (Intel Xeon), summing to 80 s.", "BoltzTraP2, band interpolation and search for valleys (22 atoms, 16 bands, 177 irreducible k-points): 5 s on 4 vCPUs (AMD EPYC).", "Together these used 1.8 vCPU-hours."]}}